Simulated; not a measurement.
{"formula": "Pb2GeBr6", "space_group": "P-31m", "property": "spin–orbit splittings at the band edges", "method": {"name": "r²SCAN with spin–orbit coupling", "program": "dft", "known_error": "In our tests on 11 semiconductors with no atom heavier than tellurium, r²SCAN's split-off energies were typically 5% under the measured ones (in Carrier and Wei, arXiv:cond-mat/0403409), while its gaps are usually too narrow, and its spin splittings have had only one test against measurement (Sakano et al., arXiv:1205.3005)."}, "notes": ["The bands, and so the gap, were made self-consistent with spin–orbit coupling, with no atom moved.", "The crystal has an inversion, which with time reversal keeps every level twofold, so no band's spins are split.", "The remaining notes are on the crystal's structure and ground state.", "Without spin–orbit coupling, the gap in r²SCAN+rVV10 of a halide of Tl or Pb is typically about 10% too narrow.", "With spin–orbit coupling a gap in r²SCAN+rVV10 is usually too narrow, so it needn't be nearer the real one than the gap without."], "values": {"r²SCAN_gap_without_the_coupling_eV": 2.51, "r²SCAN_gap_with_the_coupling_eV": 2.16, "valence_top_at": "A", "conduction_bottom_at": "A", "valence_spin_splitting_meV": 0, "valence_spin_splitting_coefficient_α_eV_Å": 0, "conduction_spin_splitting_meV": 0, "conduction_spin_splitting_coefficient_α_eV_Å": 0}, "structure": {"cell": {"a": 7.37, "c": 6.366}, "sites": [["Pb", "2c", "1/3", "2/3", 0], ["Ge", "1a", 0, 0, 0], ["Br", "6k", 0.3118, 0, 0.2603]], "relaxed_in": "r²SCAN+rVV10", "starting_structure": "a calculated one from the Alexandria database"}, "ground_state": {"method": "r²SCAN+rVV10", "program": "dft", "energy_above_hull_meV_per_atom": 40, "magnetic_order": "none"}, "notes_on_the_results": {"notes": ["Without the coupling, neither edge is a threefold level that lies clear of the other bands, so no split-off energy is given."]}, "run_times": {"this_property": ["r²SCAN single point, 2 runs (9 atoms): 8 s (36 k-points) and 12 s (150 k-points) on 4 vCPUs (Intel Xeon).", "r²SCAN single point with band energies, 3 runs (9 atoms, 36 k-points): from 7 s (bands at 6 k-points) to 16 s (bands at 48 k-points) on 4 vCPUs (Intel Xeon), summing to 33 s.", "r²SCAN+SOC single point with band energies (9 atoms, 36 k-points, with a search for the band edges over many further k-points): 13 s on 16 vCPUs (Intel Xeon).", "Together these used 7.0 vCPU-minutes."]}}